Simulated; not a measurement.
{"formula": "CaPdP2O7", "space_group": "Imma", "property": "self-trapping of a carrier as a small polaron", "of": {"carrier": "electron"}, "method": {"name": "r²SCAN supercell at one k-point, searched from several distortions in PBEsol, with the carrier's self-interaction avoided by taking its energy from an orbital of the distorted, neutral cell and its forces from a run with a twentieth of it, and corrected for the cell's size", "program": "VASP 6.6.1, with our DFT code for the permittivities, and pydefect 0.10.1 for the correction", "known_error": "In 34 cases in oxides and halides, of which only three were free holes, it agreed with measurement on whether a carrier traps itself."}, "caution": "Some of these results are doubtful; see the notes after them.", "structure": {"cell": {"a": 5.873, "b": 12.963, "c": 7.26}, "sites": [["Ca", "4a", 0, 0, 0], ["Pd", "4c", 0.25, 0.25, 0.25], ["P", "8h", 0, 0.1398, 0.5616], ["O", "4e", 0, 0.25, 0.6632], ["O", "8h", 0, 0.0574, 0.7031], ["O", "16j", 0.2192, 0.1374, 0.4434]], "relaxed_in": "r²SCAN", "starting_structure": "a calculated one from the Materials Cloud three-dimensional crystals database, as copied in the data set Massive Atomic Diversity"}, "values": {"trapping_energy_eV": null}, "ground_state": {"method": "r²SCAN", "program": "our DFT code", "energy_above_hull_meV_per_atom": 0, "magnetic_order": "none"}, "notes_on_the_results": {"notes": ["The supercell has 110 atoms, and its images lie 11.5 Å apart. In that cell, at one mean-value k-point, away from Γ, VASP relaxed two starting distortions with PBEsol. In r²SCAN, at that k-point, the undistorted cell's lowest empty orbital is 68% on Pd and 29% on O, counting only what lies within spheres about the atoms, which would miss much of it if it is s-like. The electron's level is the energy of the lowest empty orbital of the distorted, neutral cell.", "Self-trapping energy: not settled, since from one starting structure its level reached the other band edge, which a semilocal gap puts too near, and the method can't follow it there.", "The remaining notes are on the crystal's structure and ground state.", "In our tests on compounds of Rh, Ir, Pd, Pt or Au with oxygen or a halogen, so narrow a gap in r²SCAN was typically 45 to 65% narrower than HSE06's, which may itself be too wide."]}, "run_times": {"this_property": ["Our DFT code, r²SCAN single point (22 atoms, 32 k-points): 9 s on 4 vCPUs (AMD EPYC).", "Our DFT code, r²SCAN DFPT Γ-point phonons, permittivity and Born charges with their ground state (22 atoms, 135 k-points, further k-points of its own for the field's response): 3.1 min on 16 vCPUs (AMD EPYC)."]}}